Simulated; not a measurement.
{"formula": "BN", "space_group": "F-43m", "property": "point defect", "of": {"defect": "interstitial Li"}, "method": {"name": "HSE06 supercell at one k-point, with the atoms relaxed from where r²SCAN left them after a search in PBEsol, and corrected for its size, with r²SCAN's changes of energy in a larger supercell of 280 atoms", "program": "VASP 6.6.1, with our DFT code for the band gap and the permittivities, and pydefect 0.10.1 for the correction", "known_error": "This sort of defect wasn't checked systematically, but donors' levels deeper than 0.1 eV were 0.3 eV from measured ones on average, and anion vacancies' 0.5 eV; those tests had no larger supercell and no relaxation in the hybrid."}, "notes": ["Charges from +1 to −1 were calculated, in a supercell of 128 atoms whose images lie 10.2 Å apart. There, at one mean-value k-point, away from Γ, VASP relaxed five defect structures with PBEsol, and then, with r²SCAN, the best at each charge that the defect held. A relaxation stops, often at its first step in the second functional, once it is predicted to gain under 4 meV more in the first or 8 meV in the second, and that gain is counted. One that runs out of steps may have up to 50 meV left. The size correction (after Kumagai and Oba) uses a static permittivity of 6.9.", "Only the nearest neighbours are listed, so longer bonds may be left out.", "The remaining notes are on the crystal's structure and ground state.", "The measured crystal that matches it was made under high pressure, and may be only metastable at normal pressure.", "A real form can lie above another if it is made at high pressure or temperature. DFT can also misrank two forms, as r²SCAN puts rutile above anatase, and hcp Co above bcc.", "The gap in r²SCAN is typically 20 to 30% too narrow, by our tests."], "caution": "Some of these results are doubtful; see the notes after them.", "structure": {"cell": {"a": 3.61}, "sites": [["B", "4a", 0, 0, 0], ["N", "4c", 0.25, 0.25, 0.25]], "relaxed_in": "r²SCAN", "starting_structure": "a measured one from the Crystallography Open Database"}, "values": {"host_band_gap_eV": 5.8, "stable_charges": [1, 0], "transition_levels": [{"charges": "+1/0", "above_valence_band_eV": 5.69, "below_conduction_band_eV": 0.11, "kind": "shallow donor"}]}, "ground_state": {"method": "r²SCAN", "program": "our DFT code", "energy_above_hull_meV_per_atom": 59, "magnetic_order": "none"}, "notes_on_the_results": {"notes": ["VASP then relaxed the perfect cell and two of the defect's structures in HSE06, on the same lattice. The perfect cell's atoms hardly moved. The valence-band top is the perfect cell's highest level, moved by r²SCAN's step from its k-point to the true top, and the gap of 5.8 eV is HSE06's by our DFT code.", "With r²SCAN, VASP also relaxed the states that are stable or nearly so in a larger supercell, of 280 atoms whose images lie 13.0 Å apart, and corrected them likewise. That changed their energies by −0.03 eV at +1. HSE06 wasn't run in that cell, and its energies at those charges are given the same changes.", "As the Fermi level rises through the gap, the defect's charge goes from +1 to 0. (+1/0) is shallow: no deeper state of its electron was found, and a hydrogen-like model with a calculated band mass of 0.38 free-electron masses binds it by roughly 0.11 eV. No negative state was found to be stable in the gap.", "Counting from the valence-band top, the study from r²SCAN's energies, in the same gap, has (+1/0) shallow, about 0.11 eV from the conduction-band bottom by a hydrogen-like model.", "At a charge of +1, it has 4 N at 1.62 Å and 6 B at 1.90 Å.", "In HSE06 some of the charge is in a band at a charge of 0, so that state is left out.", "The defect's own relaxation in HSE06 gained 0.00 eV at +1.", "These further numbers aren't settled. A state at a charge of 0 isn't counted, since some of the charge is in a band. If it is counted, then by HSE06's own states, at +1 and 0, (+1/0) lies 0.23 eV inside the conduction band. The energy of so spread an electron depends on the cell. At its one k-point, the perfect crystal's lowest empty level lies 0.79 eV above the conduction-band bottom, and the electron gains up to 0.17 eV by exchange with itself.", "A shallow level's depth isn't the hybrid's own, since the model takes its mass and permittivity from the study in r²SCAN. HSE06 often makes so wide a gap too narrow, by a few tenths of an eV or, in the widest, by over 2 eV, so levels may lie further from one edge or both than is given, and one just inside the true gap may be missed.", "The remaining notes are on the crystal's structure and ground state.", "The crystal lies 59 meV per atom above another structure of this formula, a measured one (COD 9008997) in space group P6_3/mmc, whose strongest bonds, judged by their lengths, form layers."]}, "run_times": {"this_property": ["Our DFT code, r²SCAN single point (2 atoms, 9×9×9 k-mesh): 5 s on 4 vCPUs (AMD EPYC).", "Our DFT code, HSE06 single point with band energies (2 atoms, 432 k-points, bands at 1 k-point): 8 s on 16 vCPUs (AMD EPYC).", "Our DFT code, r²SCAN single point with band energies (2 atoms, 11×11×11 k-mesh, bands at 4 k-points): 2 s on 4 vCPUs (Intel Xeon 6975P-C).", "Our DFT code, r²SCAN DFPT Γ-point phonons, permittivity and Born charges with their ground state (2 atoms, 9×9×9 k-mesh, 9×9×9 k-mesh for the density and further k-points of its own for the field's response): 5 s on 4 vCPUs (Intel Xeon 6975P-C).", "pydefect, finite-size charge corrections, 7 runs: 1 to 4 s each on 4 vCPUs, summing to 16 s.", "Its runs, timed or not, include those on the perfect crystal, and the semilocal search for the defect's structures."]}}